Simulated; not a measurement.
{"formula": "C6H10MnN8O", "space_group": "P-1", "property": "band gap and magnetic moments under pressure", "method": {"name": "r²SCAN+rVV10, from cells of slightly less and more volume with the shape and atoms relaxed, at 0 K", "program": "dft", "known_error": "In our tests of r²SCAN on nine mostly stiff crystals without moments, the gap's dE/d ln V was on average 1.0 eV from the measured one and its dE/dP 7 meV per GPa, though a soft crystal's error per GPa can be many times that, and those tests say nothing of a magnet's slopes."}, "notes": ["Its molecules, chains or layers are only weakly bound to one another, so the modulus, and any slope per GPa, is rough.", "The remaining notes are on the crystal's structure and ground state.", "r²SCAN makes azides too stable beside N₂. So an azide can seem stable though the real one would release energy by giving off N₂.", "Without a U, the gap in r²SCAN+rVV10 of a compound with moments on an open d shell can be several times too narrow.", "r²SCAN+rVV10 can choose the wrong magnetic order, or give one to a crystal that really has none."], "caution": "Some of these results are doubtful; see the notes after them.", "values": {"gap_slope_with_pressure_meV_per_GPa": -16.0, "gap_slope_with_log_volume_eV": 0.29, "least_direct_gap_slope_with_log_volume_eV": 1.02, "log_moment_slope_with_log_volume": -0.01, "hydrostatic_bulk_modulus_GPa": 18.4}, "structure": {"cell": {"a": 7.188, "b": 8.349, "c": 9.165, "alpha": 72.99, "beta": 72.64, "gamma": 88.92}, "sites": [["Mn", "1a", 0, 0, 0], ["Mn", "1e", 0.5, 0.5, 0], ["C", "2i", 0.0532, 0.6594, 0.5782], ["C", "2i", 0.077, 0.4158, 0.2694], ["C", "2i", 0.1701, 0.1496, 0.4726], ["C", "2i", 0.2546, 0.6037, 0.5244], ["C", "2i", 0.2929, 0.2179, 0.3176], ["C", "2i", 0.4087, 0.751, 0.4649], ["O", "2i", 0.1874, 0.9141, 0.1493], ["N", "2i", -0.0008, 0.2112, 0.5243], ["N", "2i", 0.1688, 0.8765, 0.8293], ["N", "2i", 0.1988, 0.2251, 0.8707], ["N", "2i", 0.223, 0.7409, 0.8638], ["N", "2i", 0.2498, 0.3553, 0.2185], ["N", "2i", 0.2785, 0.6056, 0.893], ["N", "2i", 0.3459, 0.2547, 0.8899], ["N", "2i", 0.4954, 0.2895, 0.9069], ["H", "2i", 0.0404, 0.5256, 0.1876], ["H", "2i", 0.1245, 0.8688, 0.2668], ["H", "2i", 0.2091, 0.0449, 0.5581], ["H", "2i", 0.2662, 0.5497, 0.4267], ["H", "2i", 0.2785, 0.5054, 0.6242], ["H", "2i", 0.2987, 0.8467, 0.1228], ["H", "2i", 0.3912, 0.8458, 0.36], ["H", "2i", 0.397, 0.8105, 0.5582], ["H", "2i", 0.4281, 0.1638, 0.2729], ["H", "2i", 0.4447, 0.291, 0.5688]], "relaxed_in": "r²SCAN+rVV10", "starting_structure": "a measured one from the Crystallography Open Database"}, "ground_state": {"method": "r²SCAN+rVV10", "program": "dft", "energy_above_hull_meV_per_atom": 269, "band_gap_eV": 1.12, "magnetic_order": "ferrimagnetic"}, "notes_on_the_results": {"notes": ["With 2% less and more volume (steps of 0.02 in ln V), and the shape and atoms relaxed, in the same magnetic order, the pressure changes by +0.39 and −0.34 GPa, which is a bulk modulus of 18.4 GPa. Each 1% of volume changes a by 0.40%, b by 0.24% and c by 0.50%, and the angles too.", "The r²SCAN+rVV10 gap changes by −5 meV when squeezed and by +7 meV when stretched, so dE/d ln V is 0.29 eV and dE/dP is −16.0 meV per GPa.", "The least direct gap changes by −20 meV when squeezed and by +21 meV when stretched, so its dE/d ln V is 1.02 eV and its dE/dP is −55.7 meV per GPa.", "The integral of the spin density's size, which is 0.19 μB per atom, changes by +0.02% when squeezed and by −0.03% when stretched, so d ln m/d ln V is −0.01.", "A slope of under 1 eV in the volume is within the method's error, so even its sign is unsure.", "The remaining notes are on the crystal's structure and ground state.", "Its volume ends 6% smaller than in the measured structure from which it began. The calculation leaves out thermal and zero-point expansion.", "Its opposed Mn moments are equal, as in an antiferromagnet, and it counts as ferrimagnetic only because no symmetry relates their sites."]}, "run_times": {"this_property": ["r²SCAN+rVV10 relaxation in a fixed cell, 9 runs (52 atoms, 96 k-points, spin-polarised): from 55 s (1 step) to 3.4 min (10 steps) on 16 vCPUs (AMD EPYC), summing to 22 min.", "r²SCAN+rVV10 single point with band energies, 3 runs (52 atoms, 96 k-points, bands at 64 k-points, spin-polarised): 38 to 59 s each on 16 vCPUs (AMD EPYC), summing to 2.4 min.", "Together these used 6.5 vCPU-hours."]}}